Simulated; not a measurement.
{"formula": "SrNi2GeN", "space_group": "Cmcm", "property": "magnetic ground state among collinear orders", "method": {"name": "r²SCAN", "program": "dft", "known_error": "On metals of V to Ni other than oxides and halides in our tests, it told rightly whether a magnet has a net moment or is an antiferromagnet in 82 of 96, made strong magnets' net moments 14% too large on average, and gave moments to 13 of 22 that have no magnetic order. Its competing phases and elements may have used any of our builds. Put on one zero, their energies agreed within 0.13 meV per atom in nine of ten, but about one magnetic run in fifty ended in another state."}, "notes": ["The moments are spins alone, and a site's is that within a sphere whose radius is about 0.4 of its atom's shortest bond.", "Moments that are too large can reverse the polarisation's sign, as they do in iron.", "In our tests r²SCAN made most magnetic metals' net moments too large, a few by over half. A weak moment can be several times too large, and even a large one may not be real."], "caution": "Some of these results are doubtful; see the notes after them.", "values": {"magnetic_order": "ferromagnetic", "kind_of_order_is_decided_in_this_method": false, "net_moment_μB_per_formula_unit": 1.03, "magnetisation_T": 0.16, "site_moments_μB": {"Ni": 0.35, "N": 0.29}, "spin_polarisation_at_fermi_level_percent": -3, "list_of_orders": [{"order": "parallel spins", "energy_meV_per_magnetic_atom": 0}, {"order": "spins opposed in none of the Ni–Ni pairs at 2.63 Å and half at 2.91 Å", "energy_meV_per_magnetic_atom": 1.7}, {"order": "spins opposed in all of the Ni–Ni pairs at 2.63 Å and none at 2.91 Å", "energy_meV_per_magnetic_atom": 6.4}, {"order": "spins opposed in all of the Ni–Ni pairs at 2.63 Å and all at 2.91 Å", "energy_meV_per_magnetic_atom": 8.0}]}, "structure": {"cell": {"a": 3.849, "b": 11.126, "c": 6.846}, "sites": [["Sr", "4c", 0, 0.4535, 0.25], ["Ni", "8f", 0, 0.1585, 0.0582], ["Ge", "4c", 0, 0.7299, 0.25], ["N", "4a", 0, 0, 0]], "relaxed_in": "r²SCAN", "starting_structure": "a calculated one from the Alexandria database"}, "ground_state": {"method": "r²SCAN", "program": "dft", "energy_above_hull_meV_per_atom": 101}, "notes_on_the_results": {"notes": ["By their coarse meshes of k-points, the list's energies can be several meV off.", "The polarisation is averaged over about 0.1 eV, and is negative since it favours the minority spin.", "The magnetic order is undecided, since the lowest states are too close to rank with confidence. One of them has opposed spins and no net moment, and the values are for another. The pairs that N bridges at over 140° are Ni–N–Ni at 3.62 Å (180°).", "This is the lowest state found from 14 collinear starts. The list's distances and energies, per Ni, are from rougher runs with fewer k-points, on the structure relaxed from parallel spins. With the two compared states relaxed and with the full k-points, the best other state lies 1.7 meV per Ni higher. The list leaves out further states, from +10.2 up."]}}